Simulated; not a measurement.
{"formula": "SrCu2O2", "space_group": "I4_1/amd", "property": "point defect", "of": {"defect": "F on O's site"}, "method": {"name": "r²SCAN supercell at one k-point, searched from several starting structures in PBEsol, corrected for its size, and set against HSE06's band edges", "program": "VASP 6.6.1, with our DFT code for the band edges and the permittivity, and pydefect 0.10.1 for the correction", "known_error": "Twenty donors' levels were 0.15 eV from measured ones on average, but the seven deeper than 0.1 eV were 0.4 off and the worst 1.4; formation energies were 0.5 eV off for Schottky and Frenkel pairs, nearly all in halides, and a like calculation of neutral oxygen vacancies was 0.8 eV off."}, "notes": ["Charges from +1 to −1 were calculated, in a supercell of 50 atoms whose images lie 9.8 Å apart. There, at one mean-value k-point, away from Γ, VASP relaxed eight defect structures with PBEsol, and then, with r²SCAN, the best at each charge that the defect held. A relaxation stops, often at its first step in the second functional, once it is predicted to gain under 4 meV more in the first or 8 meV in the second, and that gain is counted. One that runs out of steps may have up to 50 meV left. The size correction (after Kumagai and Oba) uses a static permittivity of 8.8 to 15.9 by axis.", "F₂ and O₂ are taken as no richer than at 1000 K and 1 bar, and all else is at 0 K.", "The remaining notes are on the crystal's structure and ground state.", "r²SCAN binds monovalent Cu in oxides too weakly against divalent Cu and the metal, by about 0.1 eV for each Cu atom in our test against measurement. So it makes Cu₂O unstable against CuO and Cu, though the real one is stable.", "r²SCAN puts Cu's and Ag's filled d levels too high, so such a compound's gap is typically 0.8 to 1.5 eV too narrow, and can close."], "caution": "Some of these results are doubtful; see the notes after them.", "values": {"host_band_gap_eV": 3.19, "stable_charges": [1, 0, -1], "transition_levels": [{"charges": "+1/0", "above_valence_band_eV": 1.92, "below_conduction_band_eV": 1.27}, {"charges": "0/-1", "above_valence_band_eV": 2.1, "below_conduction_band_eV": 1.09}], "formation_energy_with_fermi_level_at_valence_band_top_eV": {"+1": 1.11, "0": 3.03, "-1": 5.13}, "formation_energy_with_fermi_level_in_mid_gap_eV": 2.71, "growth_for_these_energies": {"favours_the_defect": "most", "chemical_potentials_from_elements_at_0_K_eV": {"F": -4.02, "O": -1.54}, "in_equilibrium_with": ["the phases into which the crystal would decompose, in its place", "elemental Cu", "solid SrF₂ from the Materials Project"]}, "unpaired_electrons": {"+1": 0, "0": 1, "-1": 0}, "capture_of_a_carrier": {"charge_before": 0, "captures": "hole", "zero_phonon_line_eV": 1.92, "relaxation_energy_eV": 0.68, "mean_phonon_energy_meV": 25, "huang_rhys_factor": null, "classical_barrier_to_nonradiative_capture_eV": 0.56, "emission_peak_if_radiative_eV": 1.24, "emission_width_at_300_K_eV": 0.46}}, "structure": {"origin_choice": 2, "cell": {"a": 5.459, "c": 9.795}, "sites": [["Sr", "4a", 0, 0.75, 0.125], ["Cu", "8d", 0, 0, 0.5], ["O", "8e", 0, 0.25, 0.1251]], "relaxed_in": "r²SCAN", "starting_structure": "a calculated one from the Materials Project"}, "ground_state": {"method": "r²SCAN", "program": "our DFT code", "energy_above_hull_meV_per_atom": 29, "magnetic_order": "none"}, "notes_on_the_results": {"notes": ["Aligned by the mean electrostatic potential, HSE06's valence-band top lies 0.92 eV below r²SCAN's, and its conduction-band bottom 0.12 eV above r²SCAN's, whose gap is 2.15 eV with the supercell's settings. Unless it is said below, a deep level stays put while those edges move, so its depth changes by that edge's shift.", "At a charge of +1, it has 2 Cu at 1.93 Å and 3 Sr at 2.54 to 2.92 Å, where O had 2 Cu at 1.83 Å and 3 Sr at 2.45 to 2.73 Å. At a charge of 0, with one unpaired electron and 67% of the atoms' spin on four Cu and one O, it has 3 Sr at 2.34 to 2.78 Å and 2 Cu at 2.49 Å, where O had 2 Cu at 1.83 Å and 3 Sr at 2.45 to 2.73 Å, and 2 Cu atoms have moved 0.8 Å off their sites. At a charge of −1, it has 3 Sr at 2.27 to 2.67 Å and 3 Cu at 2.49 to 2.68 Å, where O had 2 Cu at 1.83 Å and 3 Sr at 2.45 to 2.73 Å (of which 1 Cu is now 3.06 Å away), and lies 0.9 Å off the site, and 2 Cu atoms have moved 0.7 Å off their sites.", "These energies put the crystal 29 meV per atom above its competing phases of other formulas, which is within the functional's error, so it is taken as level with them, which narrows the chemical potentials' range or fixes them.", "At a charge of 0 the defect can capture a hole from the valence-band top, which frees 1.92 eV. The atoms then move, by 9.8 amu^½ Å in mass-weighted distance, and give 0.68 eV to phonons, so the emission peaks at 1.24 eV. Of that relaxation, 0.14 eV is the correction for the cell's size, mostly for the ions' polarisation beyond it. The motion and its forces are only those within the cell. By the forces that set off that motion, the phonons' mean energy is 25 meV, and so the Huang–Rhys factor is 27. That makes the band 0.31 eV wide at half its height in the cold, and 0.46 eV at 300 K. The two states' parabolas cross 0.56 eV up, which is the classical barrier to capture without light. Any error in HSE06's gap passes into these energies. Stiff modes rule the phonons' mean energy, and far softer ones the atoms' motion, so that Huang–Rhys factor can't be trusted. In our tests in GaN, this method's emission peaks were 0.15 to 0.9 eV too low.", "The charge 0 is stable by only 0.09 eV, which is within this method's error, so it may not be stable at all. Only the nearest neighbours are listed, so longer bonds may be left out. HSE06 often makes so wide a gap too narrow, by a few tenths of an eV or, in the widest, by over 2 eV, so levels may lie further from one edge or both than is given, and one just inside the true gap may be missed. The edges' error also passes into the formation energies of charged states, and of those with a shallow or localised carrier."]}, "run_times": {"this_property": ["Our DFT code, r²SCAN single point (10 atoms, 75 k-points): 5 s on 4 vCPUs (Intel Xeon Platinum 8488C).", "Our DFT code, HSE06 single point (10 atoms, 75 k-points): 12 s on 16 vCPUs (AMD EPYC).", "Our DFT code, r²SCAN single point with band energies (10 atoms, 147 k-points, bands at 4 k-points): 7 s on 4 vCPUs (AMD EPYC).", "Our DFT code, r²SCAN DFPT Γ-point phonons, permittivity and Born charges with their ground state (10 atoms, 5×5×5 k-mesh, further k-points of its own for the field's response): 24 s on 16 vCPUs (AMD EPYC).", "pydefect, finite-size charge corrections, 9 runs: 2 to 3 s each on 4 vCPUs, summing to 24 s.", "Its runs, timed or not, include those on the perfect crystal, and any on an element, but not those behind its hull of competing phases."]}}